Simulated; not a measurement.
{"formula": "KNa2BiBr6", "space_group": "R3", "property": "band gap", "method": {"name": "HSE06, without phonons or spin–orbit coupling, but for the values that name the coupling", "program": "dft", "known_error": "In our tests on 56 compounds of Tl, Pb or Bi, HSE06 without spin–orbit coupling missed the measured gap by 0.5 eV on average, and was usually too wide."}, "notes": ["HSE06's band edges were sought on its k-mesh, at points where the ground state's bands lie at or near their edges, and where its own levels pointed to a narrower gap. So a place that symmetry doesn't fix is usually taken from those bands, and is only rough.", "The change that spin–orbit coupling makes to the gap is from HSE06 made self-consistent with it.", "In our tests on 16 gaps under 4 eV, HSE06 with the coupling was 0.2 eV narrower than measured on average, and it can be 1 eV narrower in an ionic crystal.", "Coordinates of k are in the reciprocal axes of the conventional cell."], "values": {"band_gap_eV": 4.49, "gap_type": "indirect", "valence_top_at": "near k = (0.33, −0.25, 0.13)", "conduction_bottom_at": "zone-boundary point k = (0, 0, 1.5)", "least_direct_gap_eV": 4.58, "least_direct_gap_at": "near k = (0.38, −0.19, 0.22)", "band_gap_with_spin_orbit_eV": 3.32, "gap_type_with_spin_orbit": "direct, or nearly so", "least_direct_gap_with_spin_orbit_eV": 3.32}, "structure": {"cell": {"a": 7.488, "c": 20.252}, "sites": [["K", "3a", 0, 0, 0], ["Na", "3a", 0, 0, 0.1962], ["Na", "3a", 0, 0, 0.7116], ["Bi", "3a", 0, 0, 0.5185], ["Br", "9b", 0.0064, 0.3456, 0.7789], ["Br", "9b", 0.0685, 0.717, 0.2751]], "relaxed_in": "r²SCAN+rVV10", "starting_structure": "a calculated one from the Alexandria database"}, "ground_state": {"method": "r²SCAN+rVV10", "program": "dft", "energy_above_hull_meV_per_atom": 27, "band_gap_eV": 3.99, "band_gap_with_spin_orbit_eV": 2.84, "magnetic_order": "none"}, "run_times": {"this_property": ["HSE06 single point with band energies, 2 runs (10 atoms, 16 k-points): 12 s (bands at 4 k-points) and 26 s (bands at 6 k-points) on 16 vCPUs.", "HSE06+SOC single point with band energies (10 atoms, 16 k-points, bands at 4 k-points): 1.9 min on 16 vCPUs (AMD EPYC).", "Together these used 40 vCPU-minutes."]}}